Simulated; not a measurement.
{"material": "amorphous SiO₂/largely crystalline HfO₂ with an oxide layer of 75% La and 25% Li", "family": "dipole layers between amorphous silica and largely crystalline hafnia", "design": {"dopant": "La", "codopant": "Li", "share": 25}, "added_cations_1e14_per_cm2": {"La": 5.44, "Li": 1.81}, "method": "Learned potentials made this structure. NEP89 quenched the two films, and PET-MAD relaxed them, and then, with every mass set to 25 u, melted the middle of the stack at 5000 K, held it at 3200 K for 4.5 ps, cooled it to 1400 K in 9 ps and then to 100 K, and relaxed it. r²SCAN at 500 eV (PAW, Γ point, dipole correction) then relaxed it for up to 12 steps, towards 0.12 eV/Å. Atoms tagged 0 stayed where the potentials put them, and those tagged 2 moved as one body. The undoped stacks' and crystalline oxides' values were calculated beforehand in the DFT code, with the same PAW files. A threshold shift is the vacuum step of a blank, which is the same stack with a layer of HfO₂, less this stack's.", "check_against_measurements": "This method missed its check: for six elements, differences between mean shifts were 0.32 V off, where 0.25 was allowed and predicting no change gives 0.44. That supports a large change's direction, and not its size. The other quantities are unchecked. No measured shift was compared for Li.", "limits": "There is no silicon channel, gate metal or fixed charge, and the layer was put at the interface by hand. The potentials have no explicit long-range electrostatics. PET-MAD's energies favour large dipoles more than r²SCAN's do, so it probably exaggerates differences between layers. The slab's free faces can set its gap. The melt's height is fixed by an assumed volume for each oxide, which the added thickness mostly repeats.", "note": "This is one small glass. Its step scatters from glass to glass by 0.6 to 1.2 V, depending on the layer, so only the mean of many is a prediction. A state's shares are as the DFT code divides it among the atoms, and another division would give other shares.", "zero_of_the_shifts": "The blank only adds HfO₂ to HfO₂, which should shift nothing, yet its vacuum step lies 0.26 ± 0.05 V from that of the stack with no layer, for an unknown cause. So the zero of these shifts is unsure by about that much, and those from the blank were mostly more negative than the measured ones.", "threshold_shift_of_all_cells_V": {"mean": -0.738, "standard_error": 0.068, "cells": 127, "mean_from_the_stack_with_no_layer": -0.471}, "r2SCAN": {"vacuum_step_hafnia_less_silica_eV": -1.449, "slab_gap_eV": 3.747, "highest_filled_state_shares": {"O": 0.95, "Si": 0.01, "Hf": 0.02, "La": 0.01, "Li": 0.0}, "lowest_empty_state_shares": {"O": 0.43, "Si": 0.0, "Hf": 0.54, "La": 0.02, "Li": 0.0}, "threshold_shift_V": 0.173, "largest_force_left_eV_per_angstrom": 0.112, "dopants": {"La": {"effective_coordination_number": 5.76, "oxygen_bond_angstrom": 2.444, "share_of_its_oxygens_on_Si": 0.4, "share_of_its_oxygens_on_Hf": 0.77}, "Li": {"effective_coordination_number": 3.25, "oxygen_bond_angstrom": 1.87, "share_of_its_oxygens_on_Si": 0.57, "share_of_its_oxygens_on_Hf": 0.43}}, "Si_O_Si_bridges": 41, "oxygens_on_one_Si": 14, "O_O_bonds": 0}, "structure_from_the_learned_potentials": {"cell_angstrom": [10.5, 10.5, 29.0], "elements": "O O O O O O Si O Si Si Si O O O O O Si Si Si O O O O O O Si Si Si O O O Si O O O O Si O O O O Si O O O O Si Si O O Si Si O O Si O O O O O Si Si Si Si O O O Si O O O Si O O Hf O O Hf Hf Hf O O O Hf O O O O Hf O O O Hf O O Hf O O O O Hf O Hf O O Hf O O O O O O Hf Hf Hf O Hf Hf O O O Hf Hf O Hf O O O Hf O Hf O O O O O O O O Hf Hf O O Hf O O La La O La O Li O Li O O La La O O La O", "tags": "010001100100101110101101100111011110100001101111011100001100000110101010222211121121122122122121222111221222211122111111122211121211212121222211111111111111111111", "positions_angstrom": [[2.609, 7.785, 8.344], [4.845, 5.85, 11.547], [5.663, 5.964, 8.561], [4.306, 8.141, 6.396], [8.296, 1.01, 6.233], [0.062, 9.228, 12.854], [9.21, 2.077, 11.341], [8.242, 5.737, 7.556], [5.286, 4.387, 8.495], [1.596, 1.828, 15.732], [10.488, 8.053, 6.51], [6.395, 3.799, 7.486], [3.334, 9.282, 12.217], [2.153, 3.563, 5.776], [5.524, 3.826, 10.017], [1.322, 1.858, 9.52], [0.886, 5.768, 11.198], [8.825, 5.439, 6.07], [1.283, 8.117, 9.188], [3.838, 4.085, 7.833], [4.48, 0.761, 10.343], [1.53, 5.749, 12.692], [0.274, 1.742, 6.066], [7.357, 5.097, 11.69], [9.056, 5.146, 17.843], [6.728, 1.001, 6.563], [0.624, 3.317, 6.31], [6.992, 0.246, 11.752], [7.795, 6.925, 9.829], [9.942, 0.669, 10.891], [6.477, 1.127, 8.191], [5.662, 0.244, 9.325], [1.556, 3.438, 15.315], [6.772, 10.04, 10.316], [5.564, 3.545, 12.743], [6.797, 8.0, 7.58], [0.61, 3.33, 9.439], [1.538, 8.068, 5.992], [9.853, 0.628, 8.26], [2.889, 5.972, 6.321], [6.051, 10.086, 6.139], [5.874, 3.859, 14.35], [9.622, 3.108, 10.119], [4.785, 4.361, 5.416], [5.555, 0.21, 12.556], [1.358, 4.497, 10.286], [4.018, 0.255, 11.856], [0.349, 0.545, 9.55], [9.567, 6.902, 5.772], [1.308, 7.178, 10.499], [9.046, 8.784, 13.211], [8.303, 6.362, 11.25], [9.976, 4.324, 5.74], [4.895, 9.647, 8.461], [7.15, 6.618, 8.373], [6.222, 2.207, 5.579], [8.37, 7.574, 12.337], [1.21, 9.682, 9.62], [7.487, 4.775, 5.307], [0.604, 3.731, 7.864], [3.409, 4.463, 6.299], [5.507, 8.925, 7.142], [6.265, 3.812, 5.865], [5.769, 4.565, 11.476], [5.42, 5.373, 14.674], [0.049, 7.833, 8.162], [3.047, 1.119, 15.517], [2.859, 7.511, 6.761], [9.776, 5.726, 11.206], [9.984, 9.557, 6.161], [8.004, 10.07, 12.856], [9.77, 0.587, 6.654], [8.859, 3.72, 21.679], [1.866, 8.971, 21.686], [7.109, 10.385, 22.164], [3.609, 1.325, 23.693], [0.021, 4.927, 20.014], [4.838, 1.096, 16.539], [8.765, 8.446, 19.582], [5.361, 2.472, 23.267], [1.772, 8.179, 17.745], [4.352, 9.615, 17.389], [3.615, 9.016, 23.644], [8.25, 1.038, 18.786], [4.494, 6.734, 17.379], [1.862, 6.249, 21.876], [7.112, 6.576, 23.688], [0.257, 7.62, 19.818], [7.111, 5.135, 22.163], [1.862, 3.721, 21.682], [6.279, 0.546, 15.372], [5.364, 3.718, 21.68], [3.61, 10.384, 22.168], [9.16, 7.849, 17.724], [8.861, 8.969, 21.682], [5.352, 6.28, 19.181], [0.112, 6.576, 23.691], [5.36, 0.998, 21.879], [7.111, 1.326, 23.689], [7.459, 3.61, 14.626], [3.48, 8.103, 16.25], [3.904, 2.514, 18.175], [8.86, 2.473, 23.264], [3.612, 3.767, 23.638], [1.754, 4.896, 17.945], [1.863, 7.72, 23.268], [1.862, 0.999, 21.878], [0.11, 1.327, 23.691], [3.613, 6.574, 23.689], [7.232, 2.649, 19.599], [4.724, 8.317, 14.771], [9.53, 2.566, 12.812], [0.111, 10.386, 22.167], [3.612, 5.135, 22.162], [0.293, 6.225, 18.192], [5.752, 4.547, 18.048], [5.292, 3.248, 19.432], [0.935, 5.289, 14.677], [7.056, 5.288, 20.104], [9.712, 2.411, 19.138], [3.464, 10.204, 20.011], [5.362, 7.721, 23.264], [1.861, 2.472, 23.266], [0.11, 9.017, 23.642], [2.222, 8.527, 19.665], [3.918, 7.658, 19.754], [8.716, 0.702, 16.906], [8.861, 0.996, 21.876], [5.336, 9.591, 19.233], [5.36, 8.97, 21.68], [1.713, 10.178, 13.495], [5.997, 0.84, 18.297], [5.362, 6.247, 21.874], [9.763, 10.112, 19.237], [7.109, 9.018, 23.639], [4.017, 4.846, 19.992], [7.111, 3.769, 23.64], [1.976, 9.02, 15.055], [0.108, 3.768, 23.638], [0.111, 5.136, 22.164], [8.862, 7.721, 23.267], [8.862, 6.248, 21.877], [6.623, 7.926, 19.105], [8.698, 4.126, 19.526], [1.117, 1.541, 17.243], [0.19, 6.425, 16.155], [0.001, 9.54, 16.633], [8.33, 1.467, 14.755], [7.585, 1.717, 11.415], [3.812, 4.628, 16.56], [9.542, 5.341, 14.183], [8.596, 4.172, 13.134], [5.062, 2.926, 15.437], [5.825, 9.681, 14.259], [2.712, 6.297, 15.189], [2.866, 1.136, 12.553], [8.303, 6.27, 15.788], [3.819, 6.98, 13.128], [0.572, 0.924, 14.753], [7.278, 10.131, 20.046], [1.54, 2.963, 19.143], [8.904, 8.556, 14.805]]}, "structure_after_r2SCAN": {"cell_angstrom": [10.5, 10.5, 29.0], "elements": "O O O O O O Si O Si Si Si O O O O O Si Si Si O O O O O O Si Si Si O O O Si O O O O Si O O O O Si O O O O Si Si O O Si Si O O Si O O O O O Si Si Si Si O O O Si O O O Si O O Hf O O Hf Hf Hf O O O Hf O O O O Hf O O O Hf O O Hf O O O O Hf O Hf O O Hf O O O O O O Hf Hf Hf O Hf Hf O O O Hf Hf O Hf O O O Hf O Hf O O O O O O O O Hf Hf O O Hf O O La La O La O Li O Li O O La La O O La O", "tags": "010001100100101110101101100111011110100001101111011100001100000110101010222211121121122122122121222111221222211122111111122211121211212121222211111111111111111111", "positions_angstrom": [[2.609, 7.785, 8.344], [4.862, 5.963, 11.434], [5.663, 5.964, 8.561], [4.306, 8.141, 6.396], [8.296, 1.01, 6.233], [-0.012, 9.392, 12.747], [9.158, 2.181, 11.237], [8.242, 5.737, 7.556], [5.286, 4.387, 8.495], [1.59, 2.082, 15.566], [10.488, 8.053, 6.51], [6.395, 3.799, 7.486], [3.264, 9.52, 12.064], [2.153, 3.563, 5.776], [5.537, 3.848, 10.012], [1.315, 1.9, 9.535], [0.883, 5.838, 11.166], [8.825, 5.439, 6.07], [1.283, 8.162, 9.171], [3.838, 4.085, 7.833], [4.432, 0.916, 10.214], [1.557, 5.851, 12.636], [0.274, 1.742, 6.066], [7.368, 5.2, 11.646], [9.068, 5.436, 17.555], [6.728, 1.001, 6.563], [0.624, 3.317, 6.31], [6.911, 0.415, 11.682], [7.806, 7.005, 9.794], [9.903, 0.758, 10.858], [6.477, 1.127, 8.191], [5.619, 0.285, 9.292], [1.557, 3.692, 15.176], [6.694, 10.093, 10.317], [5.572, 3.677, 12.691], [6.797, 8.0, 7.58], [0.61, 3.373, 9.433], [1.538, 8.068, 5.992], [9.853, 0.628, 8.26], [2.889, 5.972, 6.321], [6.051, 10.086, 6.139], [5.918, 4.122, 14.247], [9.587, 3.187, 10.018], [4.785, 4.361, 5.416], [5.474, 0.465, 12.463], [1.34, 4.556, 10.269], [3.951, 0.491, 11.739], [0.342, 0.59, 9.545], [9.567, 6.902, 5.772], [1.329, 7.249, 10.493], [8.976, 8.966, 13.106], [8.305, 6.47, 11.222], [9.976, 4.324, 5.74], [4.895, 9.647, 8.461], [7.15, 6.618, 8.373], [6.222, 2.207, 5.579], [8.319, 7.705, 12.287], [1.205, 9.727, 9.598], [7.487, 4.775, 5.307], [0.604, 3.731, 7.864], [3.409, 4.463, 6.299], [5.507, 8.925, 7.142], [6.265, 3.812, 5.865], [5.781, 4.675, 11.417], [5.505, 5.66, 14.5], [0.049, 7.833, 8.162], [3.048, 1.404, 15.336], [2.859, 7.511, 6.761], [9.775, 5.833, 11.18], [9.984, 9.557, 6.161], [7.914, 10.229, 12.771], [9.77, 0.587, 6.654], [8.869, 4.117, 21.421], [1.876, 9.368, 21.428], [7.119, 10.782, 21.906], [3.619, 1.722, 23.435], [0.013, 5.317, 19.757], [4.812, 1.412, 16.371], [8.759, 8.79, 19.376], [5.371, 2.869, 23.009], [1.796, 8.485, 17.524], [4.383, 9.93, 17.183], [3.625, 9.413, 23.386], [8.282, 1.392, 18.591], [4.556, 7.067, 17.162], [1.872, 6.646, 21.618], [7.122, 6.973, 23.431], [0.268, 7.988, 19.597], [7.121, 5.532, 21.905], [1.872, 4.118, 21.424], [6.248, 0.829, 15.225], [5.374, 4.115, 21.422], [3.62, 10.781, 21.91], [9.129, 8.13, 17.55], [8.871, 9.366, 21.425], [5.373, 6.633, 18.963], [0.122, 6.972, 23.433], [5.37, 1.394, 21.621], [7.121, 1.723, 23.431], [7.498, 3.886, 14.536], [3.504, 8.411, 16.034], [3.858, 2.894, 17.971], [8.87, 2.87, 23.006], [3.622, 4.164, 23.38], [1.714, 5.244, 17.636], [1.873, 8.117, 23.011], [1.872, 1.396, 21.62], [0.12, 1.724, 23.433], [3.623, 6.971, 23.431], [7.251, 3.017, 19.393], [4.731, 8.573, 14.542], [9.491, 2.711, 12.687], [0.121, 10.783, 21.909], [3.622, 5.532, 21.905], [0.278, 6.592, 17.965], [5.794, 4.87, 17.852], [5.304, 3.563, 19.203], [0.95, 5.56, 14.608], [7.11, 5.701, 19.856], [9.724, 2.776, 18.89], [3.463, 10.58, 19.767], [5.372, 8.118, 23.007], [1.871, 2.869, 23.009], [0.12, 9.414, 23.384], [2.236, 8.897, 19.426], [3.929, 8.025, 19.529], [8.708, 0.976, 16.733], [8.871, 1.393, 21.618], [5.339, 9.947, 19.024], [5.37, 9.366, 21.422], [1.642, 10.427, 13.31], [5.946, 1.257, 18.147], [5.372, 6.644, 21.616], [9.774, 10.454, 19.035], [7.119, 9.415, 23.381], [4.024, 5.203, 19.74], [7.121, 4.166, 23.383], [1.985, 9.314, 14.861], [0.118, 4.165, 23.38], [0.121, 5.533, 21.906], [8.872, 8.118, 23.01], [8.872, 6.645, 21.619], [6.62, 8.297, 18.888], [8.703, 4.484, 19.267], [1.133, 1.788, 17.081], [0.18, 6.852, 15.939], [-0.014, 9.773, 16.423], [8.306, 1.712, 14.614], [7.536, 1.85, 11.281], [3.841, 4.959, 16.392], [9.584, 5.542, 14.05], [8.664, 4.355, 13.024], [5.082, 3.232, 15.333], [5.805, 9.958, 14.138], [2.739, 6.614, 15.018], [2.802, 1.391, 12.401], [8.257, 6.509, 15.575], [3.81, 7.222, 12.918], [0.553, 1.18, 14.595], [7.285, 10.495, 19.814], [1.549, 3.329, 18.888], [8.814, 8.789, 14.697]]}, "run_times": ["melt and quench of 2 cells with the learned potential PET-MAD, 64 runs (162 atoms): 2,010 to 5,324 s each on 4 vCPUs (AMD EPYC, Intel Xeon).", "r²SCAN relaxation, 127 runs (162 atoms): 122 to 1,111 s each on 16 vCPUs (AMD EPYC, Intel Xeon).", "HSE06 single point, 4 runs (162 atoms): 418 to 564 s each on 16 vCPUs (AMD EPYC)."]}